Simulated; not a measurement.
{"formula": "ScCd3", "space_group": "P6_3/mmc", "property": "plasma frequency and Fermi velocity", "method": {"name": "r²SCAN", "program": "The DFT code and BoltzTraP2 26.3.1", "known_error": "In our tests on 28 metals, its plasma frequencies missed the measured ones by 13% in the median and were mostly too high, most of all in the magnets Fe and FeSn, at 1.7 and 2.6 times the measured."}, "notes": ["BoltzTraP2 interpolated the bands from 128 irreducible k-points. The sums over the Fermi surface are at 300 K, without spin–orbit coupling. The plasma frequency is Drude's, unscreened. All electrons are taken to have one mean free path λ, which isn't calculated. Correlations that make electrons heavier are left out."], "structure": {"cell": {"a": 6.337, "c": 4.852}, "sites": [["Sc", "2c", "1/3", "2/3", 0.25], ["Cd", "6h", 0.8337, 0.6674, 0.25]], "relaxed_in": "r²SCAN", "starting_structure": "a measured one from the Crystallography Open Database"}, "values": {"plasma_frequency_eV": 4.5, "rms_fermi_velocity_1e5_m_per_s": 5.46, "resistivity_times_mean_free_path_1e-16_ohm_m2": 14.4, "lowest_plasma_frequency_eV": 4.47, "highest_plasma_frequency_eV": 4.56, "resistivity_times_mean_free_path_along_best_axis_1e-16_ohm_m2": 13.0, "resistivity_times_mean_free_path_along_worst_axis_1e-16_ohm_m2": 15.2}, "ground_state": {"method": "r²SCAN", "program": "dft", "energy_above_hull_meV_per_atom": 0, "magnetic_order": "none"}, "notes_on_the_results": {"notes": ["The plasma frequency is 4.47 eV in the ab plane and 4.56 along c, with a root mean square of 4.50. On their own k-mesh, these sums have 0.55 states per eV and atom at the Fermi level.", "The resistivity times λ is 15.2 × 10⁻¹⁶ Ω m² in the ab plane and 13.0 along c, with a harmonic mean of 14.4."]}, "run_times": {"this_property": ["r²SCAN single point with band energies, 2 runs (8 atoms, 288 k-points): 17 s (bands at 60 k-points) and 22 s (bands at 128 k-points) on 4 vCPUs (AMD EPYC).", "r²SCAN single point with band energies (8 atoms, 288 k-points, bands at 320 k-points): 14 s on 16 vCPUs (AMD EPYC).", "BoltzTraP2, band interpolation and Boltzmann transport, 2 runs (8 atoms, 6 bands): 6 s (60 irreducible k-points) and 6 s (128 irreducible k-points) on 4 vCPUs (AMD EPYC).", "Together these used 7.1 vCPU-minutes."]}}